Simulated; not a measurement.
{"formula": "Y6Te2S", "space_group": "C2/m", "property": "orbital make-up of the electronic states", "method": {"name": "r²SCAN+rVV10, with Löwdin's projections of the states", "program": "our DFT code", "known_error": "In our tests on 61 crystals, our DFT code and VASP agreed within 0.05 eV on a centre and 1 point on a share nine times in ten, but another choice of orbitals often changes a share by 10 to 60% of itself, and typically moves a centre by 0.1 eV, or by 0.3 for an early metal's d and 0.7 for a metal's p."}, "notes": ["Our DFT code projects the states on free atoms' orbitals, made orthogonal by Löwdin's method, and our own script averages over energy, so counts and shares are approximate.", "A shell's centre is the mean energy of the middle 80% of its filled states, over all its element's atoms, and its marks are the means around their 10% and 90% points. Its count includes its share of the bonds, so a formally empty shell has one too.", "Energies are from the Fermi level, and states are counted down to −17 eV. A shell may have gaps between its marks, so its centre is a mean and needn't be a level. Weight in a distant band can pull a mark far out, and the centre too.", "Densities of states are of both spins, and are converged to about 5%, except beside narrow peaks and in dips. Those at the Fermi level are averaged over about 0.1 eV, so beside a steep edge they take in its tail.", "The rest of the states lies in shells that aren't named, such as most elements' outer s, or in no orbital, as between the atoms. Most metals' empty p shells aren't projected on, so their neighbours' counts and shares take in part of that weight.", "The d shell of Y is wide enough to take in part of the neighbours' states, so its weight in the filled states and at the Fermi level can be too high.", "These states are calculated without spin–orbit coupling, which would split Te 5p."], "structure": {"cell": {"a": 12.367, "b": 4.044, "c": 9.78, "beta": 91.17}, "sites": [["Y", "4i", 0.0588, 0, 0.2669], ["Y", "4i", 0.3633, 0, 0.0496], ["Y", "4i", 0.3625, 0, 0.4552], ["Te", "4i", 0.246, 0, 0.7532], ["S", "2a", 0, 0, 0]], "relaxed_in": "r²SCAN+rVV10", "starting_structure": "a calculated one from the Alexandria database"}, "values": {"filled_shells": {"Y 4d": {"electrons_per_atom": 2.2, "centre_eV": -1.8, "lower_mark_eV": -6.9, "upper_mark_eV": -0.2}, "Te 5s": {"electrons_per_atom": 1.6, "centre_eV": -12.65, "lower_mark_eV": -12.9, "upper_mark_eV": -12.0}, "Te 5p": {"electrons_per_atom": 4.4, "centre_eV": -4.44, "lower_mark_eV": -5.5, "upper_mark_eV": -3.2}, "S 3p": {"electrons_per_atom": 4.5, "centre_eV": -5.43, "lower_mark_eV": -6.1, "upper_mark_eV": -4.3}}, "states_at_the_fermi_level_per_eV_per_atom": 0.75, "mean_states_per_eV_per_atom_in_ranges_from_the_fermi_level": {"−1.5 to 0 eV": 0.81, "−0.3 to 0 eV": 0.93, "0 to 0.3 eV": 0.62, "0 to 1.5 eV": 0.69}, "shares_at_the_fermi_level_percent": {"Y 4d": 85, "Te 5p": 2, "S 3p": 1, "the rest": 11}, "states_at_the_fermi_level_per_eV_per_atom_of_its_element": {"Y 4d": 0.96, "Te 5s": 0.014, "Te 5p": 0.075, "S 3p": 0.067}}, "ground_state": {"method": "r²SCAN+rVV10", "program": "our DFT code", "energy_above_hull_meV_per_atom": 15, "magnetic_order": "none"}, "notes_on_the_results": {"notes": ["Within 1.5 eV of the Fermi level the density of states, per eV and atom and averaged over about 0.1 eV, is highest (1.15) at −0.30 eV. It stays above half of that from −1.13 to +0.18 eV. Within 1.5 eV of the Fermi level it is lowest (0.43) at −1.20 eV."]}, "run_times": {"this_property": ["Our DFT code, r²SCAN+rVV10 single point with density of states (9 atoms, 324 k-points, 2,023-point k-mesh for the density of states): 52 s on 16 vCPUs (AMD EPYC)."]}}